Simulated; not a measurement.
{"material": "amorphous Ag₂₅Te₆₆Se₉", "nominal_atomic_percent": {"Ag": 25.0, "Se": 9.0, "Te": 66.0}, "how_its_cells_were_made": "The learned potential PET-MAD-S 1.6 cooled 6 melts of about 100 atoms (starting temperature 900 to 1000 K) at 7.2 to 7.9 K/ps, under 1 GPa and with its pressure corrected to DFT's, to 45% of their starting temperature, and then to 300 K in a few ps. VASP, in r²SCAN+rVV10 without spin, then relaxed each glass's atoms and volume at 0 K. The melts were cooled under a load, which was chosen to bring six trial glasses near their measured densities. So fast a quench leaves more disorder than a real glass has, and the composition may really crystallise or unmix.", "cell": "Number 3 of 6. One cell's values scatter about the glass's.", "atoms_in_the_cell": {"Ag": 24, "Se": 9, "Te": 64}, "structure": {"method": "A learned potential's quench, last relaxed in r²SCAN+rVV10 by our DFT code.", "cubic_cell_side_angstrom": 14.218, "positions_angstrom": {"Ag": [[8.91, 13.77, 2.97], [5.43, 14.12, 4.81], [2.88, 4.53, 6.41], [4.34, 11.92, 0.37], [13.64, 1.0, 0.27], [7.88, 6.51, 12.76], [5.86, 2.67, 3.71], [8.83, 12.37, 7.12], [13.83, 9.78, 3.71], [8.9, 7.53, 3.91], [1.97, 11.99, 2.63], [11.09, 2.41, 12.06], [10.93, 8.22, 6.45], [12.16, 10.89, 6.19], [6.56, 1.54, 9.11], [4.64, 9.53, 8.0], [7.9, 10.37, 10.41], [0.27, 10.75, 9.29], [5.78, 6.15, 8.56], [9.15, 6.16, 7.36], [0.98, 7.32, 0.57], [7.85, 2.46, 0.25], [2.71, 8.31, 12.69], [7.79, 11.66, 4.5]], "Se": [[8.03, 14.19, 5.4], [11.2, 8.29, 0.71], [10.6, 5.45, 3.63], [10.41, 9.88, 11.4], [3.38, 7.0, 7.35], [0.29, 13.89, 11.08], [6.22, 8.31, 9.92], [9.27, 3.53, 3.99], [8.89, 12.19, 0.87]], "Te": [[3.84, 8.28, 3.63], [7.23, 3.62, 5.94], [12.14, 2.2, 9.52], [7.0, 8.16, 1.84], [13.47, 7.22, 2.73], [13.33, 3.54, 1.29], [4.36, 4.59, 0.61], [8.91, 9.67, 7.87], [11.15, 6.42, 10.76], [4.17, 11.62, 4.27], [6.07, 13.33, 7.84], [9.8, 2.43, 8.04], [3.75, 0.51, 0.46], [11.06, 12.32, 11.04], [5.06, 3.59, 7.97], [10.92, 0.27, 13.76], [9.18, 4.88, 0.31], [11.75, 10.63, 1.97], [7.38, 13.82, 12.85], [13.08, 4.79, 8.97], [13.51, 8.79, 7.61], [3.37, 1.83, 4.66], [1.91, 11.38, 12.93], [8.96, 8.87, 13.89], [11.26, 1.04, 5.8], [0.75, 3.07, 7.38], [14.17, 7.62, 12.11], [5.15, 1.01, 11.66], [3.29, 5.36, 11.26], [6.04, 3.66, 12.67], [0.31, 13.4, 8.59], [11.55, 5.5, 6.1], [8.6, 13.38, 10.22], [3.12, 14.06, 8.07], [6.56, 5.09, 2.25], [5.5, 8.02, 12.4], [6.21, 0.72, 1.79], [1.16, 4.59, 13.86], [11.41, 13.13, 7.84], [10.19, 10.05, 4.3], [0.47, 2.21, 12.04], [3.24, 5.45, 3.66], [10.08, 1.77, 1.8], [0.05, 12.58, 0.67], [11.73, 4.8, 13.27], [8.44, 5.72, 10.09], [8.52, 2.96, 10.63], [6.73, 11.19, 1.94], [6.9, 6.56, 5.77], [2.68, 2.91, 10.16], [2.6, 11.09, 6.54], [13.63, 2.25, 5.03], [12.38, 13.52, 2.98], [1.4, 8.67, 5.53], [2.73, 9.6, 10.01], [13.53, 10.3, 11.96], [6.1, 10.98, 12.51], [2.69, 9.58, 1.14], [4.43, 12.45, 10.18], [14.18, 12.32, 4.8], [1.9, 0.67, 2.61], [6.68, 9.62, 6.17], [1.67, 7.05, 9.33], [0.53, 5.66, 4.66]]}}, "density": {"method": "The volume that VASP's r²SCAN+rVV10 gave after the learned potential's quench.", "known_error": "It was about 4% under the measured density in 32 chalcogenide glasses and films.", "g_per_cm3": 6.62}, "thermal_conductivity": {"method": "Calculated by the harmonic theory of Allen and Feldman, in r²SCAN+rVV10 without spin, by our plane-wave PAW DFT code. That relaxed the cell's atoms again at its volume, to 0.003 eV/Å, and found its force constants by perturbation theory, at 420 eV and Γ. They were interpolated to 4×4×4 wavevectors. The long-ranged forces of the Born charges are left out in this cell, where the filled and empty levels at that k-point, which may be a defect's, lie within 0.5 eV, and the levels there are smeared by 0.05 eV. A mode's diffusivity sums its couplings to the others by the heat flux, and we gave that sum's delta function a Gaussian's standard deviation of 0.28 meV, which is four spacings of the lower half of the modes. The modes have Bose–Einstein statistics, and the structure is frozen at every temperature. Anharmonicity, the long free paths of sound waves, any electrons' heat and a film's interfaces are left out.", "known_error": "It usually reads low, and it failed its check on changes. For about 35 chalcogenide glasses and films at room temperature, it gave a median of about 0.75 of the measured value, and 0.6 to 1.15 for eight in ten. Most bulk selenides read about 0.7, as did Ge₂Sb₂Te₅, the best-measured film, while one laboratory's films and two Te-rich glasses mostly read high. It followed the changes among bulk Ge–Ga–Se glasses, but among like tellurides it did worse than assuming none. Other temperatures are unchecked, and many such glasses soften or crystallise below 600 K.", "at_300_k_w_per_m_k": 0.186, "along_x_y_and_z_at_300_k_w_per_m_k": [0.195, 0.181, 0.183], "by_temperature_w_per_m_k": {"100 K": 0.174, "150 K": 0.182, "200 K": 0.184, "250 K": 0.186, "300 K": 0.186, "400 K": 0.187, "500 K": 0.187, "600 K": 0.188}}, "run_times": ["r²SCAN+rVV10 relaxation, perturbation theory and Allen–Feldman sums in our DFT code (97 atoms): 4,150 s on 16 vCPUs (AMD EPYC)."]}